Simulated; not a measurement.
{"formula": "Ba2Pd6GaB", "space_group": "R-3m", "property": "orbital make-up of the electronic states", "method": {"name": "r²SCAN, with Löwdin's projections of the states", "program": "our DFT code", "known_error": "In our tests on 61 crystals, our DFT code and VASP agreed within 0.05 eV on a centre and 1 point on a share nine times in ten, but another choice of orbitals often changes a share by 10 to 60% of itself, and typically moves a centre by 0.1 eV, or by 0.3 for an early metal's d and 0.7 for a metal's p."}, "notes": ["Our DFT code projects the states on free atoms' orbitals, made orthogonal by Löwdin's method, and our own script averages over energy, so counts and shares are approximate.", "A shell's centre is the mean energy of the middle 80% of its filled states, over all its element's atoms, and its marks are the means around their 10% and 90% points. Its count includes its share of the bonds, so a formally empty shell has one too.", "Energies are from the Fermi level, and states are counted down to −12 eV, or −17 for Ba 5p, Ga 4s, Ga 4p and B 2p. A shell may have gaps between its marks, so its centre is a mean and needn't be a level. Weight in a distant band can pull a mark far out, and the centre too.", "Densities of states are of both spins, and are converged to about 5%, except beside narrow peaks and in dips. Those at the Fermi level are averaged over about 0.1 eV, so beside a steep edge they take in its tail.", "The rest of the states lies in shells that aren't named, such as most elements' outer s, or in no orbital, as between the atoms. Most metals' empty p shells aren't projected on, so their neighbours' counts and shares take in part of that weight.", "The empty d shell of Ba is projected on for the shares, and not for the counts.", "The d shell of Ba is wide enough to take in part of the neighbours' states, so its weight at the Fermi level can be too high.", "These states are calculated without spin–orbit coupling, which would split Ba 5p."], "structure": {"cell": {"a": 6, "c": 18.771}, "sites": [["Ba", "6c", 0, 0, 0.2787], ["Pd", "18h", 0.1555, 0.8445, 0.1093], ["Ga", "3a", 0, 0, 0], ["B", "3b", 0, 0, 0.5]], "relaxed_in": "r²SCAN", "starting_structure": "a calculated one from the Alexandria database"}, "values": {"filled_shells": {"Ba 5p": {"electrons_per_atom": 5.9, "centre_eV": -13.45, "lower_mark_eV": -13.7, "upper_mark_eV": -12.3}, "Pd 4d": {"electrons_per_atom": 9.4, "centre_eV": -3.03, "lower_mark_eV": -4.7, "upper_mark_eV": -1.8}, "Ga 4s": {"electrons_per_atom": 1.3, "centre_eV": -6.75, "lower_mark_eV": -7.7, "upper_mark_eV": -2.8}, "Ga 4p": {"electrons_per_atom": 2.4, "centre_eV": -2.68, "lower_mark_eV": -6.1, "upper_mark_eV": -0.6}, "B 2p": {"electrons_per_atom": 2.5, "centre_eV": -4.09, "lower_mark_eV": -5.8, "upper_mark_eV": -0.4}}, "states_at_the_fermi_level_per_eV_per_atom": 0.42, "mean_states_per_eV_per_atom_in_ranges_from_the_fermi_level": {"−1.5 to 0 eV": 0.34, "−0.3 to 0 eV": 0.38, "0 to 0.3 eV": 0.39, "0 to 1.5 eV": 0.41}, "shares_at_the_fermi_level_percent": {"Pd 4d": 26, "B 2p": 21, "Ba 5d": 16, "Ga 4p": 12, "Ga 4s": 1, "the rest": 24}, "states_at_the_fermi_level_per_eV_per_atom_of_its_element": {"Ba 5d": 0.34, "Pd 4d": 0.19, "Ga 4s": 0.049, "Ga 4p": 0.5, "B 2p": 0.88}}, "ground_state": {"method": "r²SCAN", "program": "our DFT code", "energy_above_hull_meV_per_atom": 36, "magnetic_order": "none"}, "notes_on_the_results": {"notes": ["Within 1.5 eV of the Fermi level the density of states, per eV and atom and averaged over about 0.1 eV, is highest (1.01) at the lower end of that range. Within 1.5 eV of the Fermi level it is lowest (0.097) at −0.90 eV."]}, "run_times": {"this_property": ["Our DFT code, r²SCAN single point with density of states, 2 runs (10 atoms, 7×7×7 k-mesh, 13×13×13 k-mesh for the density of states): 21 s each on 16 vCPUs (AMD EPYC).", "Of these, the runs added for the analysis of the shells (methods run: r²SCAN) used 5.6 vCPU-minutes.", "Of these, the runs added for the analysis of the Fermi level (methods run: r²SCAN) used 5.6 vCPU-minutes.", "A calculation may also rest on runs that weren't added for it."]}}